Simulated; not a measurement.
{"formula": "Bi2O2Se", "space_group": "C2/c", "property": "point defect", "of": {"defect": "N on Se's site"}, "method": {"name": "r²SCAN+rVV10 supercell at one k-point, searched from several starting structures in PBEsol, corrected for its size, and set against HSE06's band edges", "program": "VASP 6.6.1, with our DFT code for the band edges and the permittivity, and pydefect 0.10.1 for the correction", "known_error": "Twenty-four acceptors' levels were 0.26 eV from measured ones on average, and mostly too deep; formation energies were 0.5 eV off for Schottky and Frenkel pairs, nearly all in halides, and a like calculation of neutral oxygen vacancies was 0.8 eV off."}, "notes": ["Charges from +3 to −1 were calculated, in a supercell of 50 atoms whose images lie 9.7 Å apart. There, at one mean-value k-point, away from Γ, VASP relaxed 17 defect structures with PBEsol, and then, with r²SCAN+rVV10, the best at each charge that the defect held. A relaxation stops, often at its first step in the second functional, once it is predicted to gain under 4 meV more in the first or 8 meV in the second, and that gain is counted. One that runs out of steps may have up to 50 meV left. The size correction (after Kumagai and Oba) uses a static permittivity of 26 to 99 by axis.", "The remaining notes are on the crystal's structure and ground state.", "Without spin–orbit coupling, the gap in r²SCAN+rVV10 of a compound of Pb, Bi or Po can be far wider than the real one, as it is in PbTe and Bi₂Te₃.", "With spin–orbit coupling a gap in r²SCAN+rVV10 is usually too narrow, so it needn't be nearer the real one than the gap without."], "caution": "Some of these results are doubtful; see the notes after them.", "structure": {"cell": {"a": 9.985, "b": 6.789, "c": 6.963, "beta": 123.51}, "sites": [["Bi", "8f", 0.1355, 0.1845, 0.1679], ["O", "8f", 0.1146, 0.0965, 0.4808], ["Se", "4e", 0, 0.576, 0.25]], "relaxed_in": "r²SCAN+rVV10", "starting_structure": "a calculated one from the Alexandria database"}, "values": {"stable_charges": null, "transition_levels": null, "formation_energy_with_fermi_level_at_valence_band_top_eV": null, "formation_energy_with_fermi_level_in_mid_gap_eV": null}, "ground_state": {"method": "r²SCAN+rVV10", "program": "our DFT code", "energy_above_hull_meV_per_atom": 127, "magnetic_order": "none"}, "notes_on_the_results": {"notes": ["The band edges are HSE06's, by our DFT code, 1.6 eV apart. Aligned by the mean electrostatic potential, HSE06's valence-band top lies 0.26 eV below r²SCAN+rVV10's, and its conduction-band bottom 0.09 eV above r²SCAN+rVV10's, whose gap is 1.26 eV with the supercell's settings. These values leave out spin–orbit coupling, which narrows the ground state's gap by 0.18 eV. Unless it is said below, a deep level stays put while those edges move, so its depth changes by that edge's shift.", "The defect's levels aren't settled, since at a charge of +3 the whole cell rearranged. Started from the same rearrangement, the perfect supercell gains nothing that matters in PBEsol, so the rearrangement is the defect's own, and reaches too far for this cell.", "The study goes on without counting those runs of the defect, so none of the numbers below is settled. That leaves no calculated state at a charge of +3, though one there may be stable. It may lie far lower, so any formation energy below may be far too high, and any charge beyond those that were calculated is a guess. As the Fermi level rises through the gap, the defect's charge goes from +2 to +1, then −1. (+2/+1) lies 0.55 eV above the valence-band top and 1.06 eV below the conduction-band bottom. (+1/−1) lies 1.26 eV above the valence-band top and 0.35 eV below the conduction-band bottom. It takes more than one electron at once (negative U), and there the charge 0 lies 0.34 eV higher by a hydrogen-like estimate. A missing state could only deepen the acceptor level.", "At a charge of −1, it has 3 Bi at 2.17 to 2.35 Å and 3 O at 2.88 to 3.32 Å, where Se had 6 Bi at 2.93 to 3.44 Å and 6 O at 3.43 to 3.53 Å (of which 3 Bi are now 3.71 to 4.28 Å away and 3 O are now 4.11 to 4.40 Å away), and lies 1.0 Å off the site. At a charge of +1, it has 1 Se at 1.83 Å, 2 Bi at 2.16 to 2.22 Å and 4 O at 2.67 to 3.66 Å, where Se had 6 Bi at 2.93 to 3.44 Å and 6 O at 3.43 to 3.53 Å (of which 4 Bi are now 3.70 to 4.98 Å away and 2 O are now 4.59 to 5.31 Å away), and lies 2.3 Å off the site. At a charge of +2, with one unpaired electron and 70% of the atoms' spin on one N and one Se, it has 1 Se at 1.77 Å, 2 Bi at 2.22 to 2.32 Å and 3 O at 2.72 to 3.16 Å, where Se had 6 Bi at 2.93 to 3.44 Å and 6 O at 3.43 to 3.53 Å (of which 4 Bi are now 3.78 to 4.88 Å away and 3 O are now 3.76 to 5.22 Å away), and lies 2.5 Å off the site.", "Formation energy, not settled: 2.51 eV with the Fermi level in mid-gap (1.15 eV at the valence-band top and 2.62 eV at the conduction-band bottom), under the conditions of growth that favour the defect most, with chemical potentials, counted from the elements at 0 K, of −1.03 eV for N and −0.74 eV for Se, in equilibrium with elemental Bi, N₂ gas at 1000 K and 1 bar, solid Bi₂O₃ from the Materials Project and solid Bi₂OSe₂ from the Materials Project. These energies put the crystal 56 meV per atom above its competing phases of other formulas, so it is taken as level with them, which narrows the chemical potentials' range or fixes them.", "At a charge of +3 and +1 at least one starting structure didn't settle, or rearranged the whole cell, and is left out.", "These further numbers aren't settled. A state at a charge of +3 isn't counted, since the whole cell rearranged. If it is counted, then by r²SCAN+rVV10's own states, at +3, +2, +1, 0 and −1, (+3/+2) lies 0.55 eV above the valence-band top.", "At a charge of +1 and +2 it has moved so far that it is really an interstitial beside a vacancy. Only the nearest neighbours are listed, so longer bonds may be left out.", "The remaining notes are on the crystal's structure and ground state.", "The crystal lies 127 meV per atom above another structure of this formula, one from the Materials Project in space group I4/mmm."]}, "run_times": {"this_property": ["Our DFT code, r²SCAN single point, 2 runs (10 atoms): 6 s (48 k-points) and 16 s (6×6×6 k-mesh) on 4 vCPUs (AMD EPYC).", "Our DFT code, r²SCAN single point with band energies, 3 runs (10 atoms, 48 k-points): from 7 s (bands at 48 k-points) to 12 s (bands at 98 k-points) on 4 vCPUs (AMD EPYC), summing to 26 s.", "Our DFT code, HSE06 single point with band energies (10 atoms, 80 k-points, bands at 8 k-points): 2.4 min on 16 vCPUs (AMD EPYC).", "Our DFT code, r²SCAN single point with band energies (10 atoms, 100 k-points, bands at 4 k-points): 19 s on 4 vCPUs (AMD EPYC).", "Our DFT code, r²SCAN DFPT Γ-point phonons, permittivity and Born charges with their ground state (10 atoms, 80 k-points, further k-points of its own for the field's response): 72 s on 16 vCPUs (AMD EPYC).", "pydefect, finite-size charge corrections, 17 runs: 2 to 3 s each on 4 vCPUs, summing to 42 s.", "Its runs, timed or not, include those on the perfect crystal, and any on an element, but not those behind its hull of competing phases."]}}